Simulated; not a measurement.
{"film": "amorphous In–Ga oxide (In:Ga = 1:5)", "defect": "one H in an oxygen vacancy", "series": "Single H atoms in oxygen vacancies in amorphous In–Ga oxide (In:Ga = 1:5), from site to site", "method": "Plane-wave PAW DFT in our DFT code, at the one k-point (¼, ¼, ¼) and at the film's own fixed lattice. r²SCAN found the structures, with the middle of a smooth cutoff at 330 eV in the searches and then at 540 eV. HSE06, DD-PBE0 and HISS are single points at those structures, at 510 eV. DD-PBE0 has 1/ε∞ = 0.298 of exact exchange, by the film's calculated ε∞, and HISS is a double range-separated hybrid. An even number of electrons was relaxed without spin, and then tested for a lower magnetic state in r²SCAN, but in the hybrids only at saddles with a narrow gap. \"HSE06, relaxed\" is no single point, but has each structure converged again in HSE06. At each charge DFT relaxed starting structures about the site, and for a full shell that stayed there a learned potential proposed more. The lowest form at the site was taken, which needn't be the lowest in the cell. Where hops were searched, it then settled, step by step, into any lower minimum that it reaches with its electrons kept, either over less than 0.2 eV or, if that minimum is no hop away, by a way no higher than its lowest hop. Values are for the settled form unless they say otherwise. Only forms with the H on metal were searched, and a hydroxyl beside trapped electrons may lie lower. Further electrons count as the defect's if a metal within 4.2 Å of the H has a good share of them, so their trap may be a new bond beside it. Some starts at −1 moved metals or an O by 1 to 3 Å to make room for one, and how fast such a form arises is unknown. The learned potential followed up only the first round of those starts, and only where that gave a new or lower form. A formation energy has the Fermi level at the conduction edge, counts O from ½O₂ and H from ½H₂ at rest, and has Kumagai and Oba's correction for a charge's images. A level (q/q′) is the Fermi level at which those charges tie. Levels are counted from the same method's conduction edge in the perfect cell, with its atoms at rest, so a negative one is in the gap and a positive one in the band. That edge is at Γ, from a 2×2×2 mesh. Electrons that spread over more than a quarter of the atoms are the band's, and give no value. Atoms' shares and charges, lengths and harmonic wavenumbers are r²SCAN's. A free energy adds the ideal gas and three modes for each atom that comes or goes, and no other change in the film's vibrations or edges. To see whether the glass itself had relaxed, each full shell's form was undone, with any missing O put back in the best of up to 25 holes. A form one hop away wasn't, and may include such a gain. It's the end of one of the lowest few hops, and others may end lower. In, Ga and Zn count as bonded to O within 2.65, 2.35 and 2.5 Å, and to H within 2.45, 2.2 and 2.25. A bond to O is broken or made if it passes that by 0.15 Å on both sides. Coordinates are in Å from the O, the vacant site, the H or the middle of two H.", "film's_making": "The film is modelled by 8 cubic, periodic and stoichiometric cells of 180 atoms, with no surface and no hydrogen of their own. A learned potential cooled each from a melt, at 10 K/ps from 1,900 to 700 K, at no pressure. r²SCAN relaxed the cells to zero pressure, though a cube keeps a shear stress of about 1 GPa, and aged them: it put a vacancy (neutral, and +2) or a proton at each O, or a hydride beside each metal atom, relaxed, undid that and relaxed again, and kept any form that was over 0.04 eV lower with no O–O or metal–metal bond. A wider search can still find lower ones. A sputtered or ALD film isn't made so, and its structure may differ.", "known_errors": "At 34 sites r²SCAN's search was repeated with twice the effort and another seed. Of their 60 forms, 49 kept their energy within 0.05 eV. Seven came out lower, by up to 0.4 eV (about 30% of r²SCAN's gap), and four higher, by up to 0.75. Forms in five compositions were relaxed again in cells eight times as large, in r²SCAN at the lower cutoff and with no new search. Some bare vacancies then gave their electrons to the band, and fell by 0.4 to 1.5 eV (30% of r²SCAN's gap or more), so the small cell can hold forms that a film wouldn't. They were all three neutral ones whose filled level lay within 0.3 eV of the conduction edge, three of 13 from there to 0.7, and seven of nine at +1 within 0.6, but none of 13 deeper forms. With electrons kept at the defect, 39 levels moved by 0.05 eV (root mean square; 4% of that gap), and 81 formation energies by 0.06, but 20 others, in which more than five atoms move over 0.5 Å, by 0.18 (15%). At the same structures, 16 r²SCAN levels differed in VASP by 0.04 eV, and 40 formation energies by 0.07 (root mean squares; 3 and 5% of the gap). From each method's conduction edge, 29 levels lay on average 0.57 eV higher in r²SCAN than in the RPA with G₀W₀'s edge, and 0.40 higher in HSE06 (19 and 14% of G₀W₀'s gap). DD-PBE0's and HISS's differed from the RPA's by 2 and 5% of it (root mean squares), though their gaps are 17% wider. Those tests were made before starts that rearrange the film were added at −1. With about twice the starts, that form's energy then stayed within 0.05 eV at 11 of 16 sites, fell at two, by up to 0.7 eV (about half of r²SCAN's gap), and rose at three, by up to 0.5. In cells eight times as large, 20 forms with two electrons trapped beside one H were relaxed again too. Five of the nine whose filled level lay over r²SCAN's conduction edge or within 0.3 eV of it gave them to the band, but none of 11 deeper ones. With their electrons kept, their levels moved by 0.05 eV (root mean square; 3% of r²SCAN's gap). ", "lab_check": "We found no measured thermodynamic level or formation energy of this defect in an amorphous film, so those and their trends with composition are unchecked. In crystalline ZnO, r²SCAN makes H on an O site a shallow donor, as is observed. Five of hydrogen's harmonic wavenumbers in crystalline ZnO and In₂O₃ were 5.3% from measured ones in r²SCAN (root mean square, with the stretches' anharmonicity taken out), which just misses our bar of 5%. This defect's two were 8% low and 5% high. HSE06's gap of amorphous InGaZnO₄ is 21% under measured ones, and DD-PBE0's and HISS's are 8 to 9% over.", "cell": {"atoms": "In12 Ga60 O108", "side_Å": 13.06, "film's_density_g/cm³": 5.5}, "site": "cell 3, site 161 (Ga3), an O that was chosen at random, apart from its cell's others", "that_O_in_the_perfect_film": {"its_metals_(and_how_many_O_each_has)": "Ga at 1.85 Å (4 O), Ga at 1.87 Å (4 O), Ga at 1.95 Å (5 O)", "Bader_charge_e": -1.3, "electron's_potential_energy_over_the_mean_at_O_eV": -0.05, "atoms_within_3.5_Å_xyz": "O 0.00 0.00 0.00; Ga -0.36 1.08 1.46; Ga 1.73 -0.68 0.23; Ga -0.59 -0.93 -1.61; O 0.23 -2.47 -0.79; O 2.48 1.12 -0.20; O 1.19 0.89 2.46; O -1.54 0.38 -2.56; O -1.38 -1.96 1.84; O -2.26 -1.71 -1.07; O -0.05 2.84 1.04; O 1.73 -1.71 1.88; O 0.61 2.26 -2.01; O 1.05 -0.70 -2.82; O -1.52 0.70 2.84; Ga -0.33 3.22 -0.72; O -3.33 0.24 0.90; O 3.03 -1.56 -0.81"}, "cell's_gap_eV": {"r²SCAN": 2.07, "HSE06": 3.22, "DD-PBE0": 4.42, "HISS": 4.27, "HSE06, relaxed": 3.26}, "calculated_static_permittivity_in_the_correction": 11.8, "charges": [{"charge": "+1", "starting_structures": "28", "hydrogen_is": "H on metal", "hydrogen": [{"nearest_O_Å": 2.791, "its_metals": "Ga at 1.55 Å (3 O)", "Bader_charge_e": -0.38}], "from_the_chosen_site_Å": 0.78, "film's_change": {"furthest_move": "O by 0.92 Å", "move_over_0.5_Å": "2 O and 1 Ga", "bonds_broken": "2 In–O and 1 Ga–O", "bonds_made": "1 In–O and 6 Ga–O"}, "atoms_within_3.5_Å_xyz": "H 0.00 0.00 0.00; Ga 0.21 0.81 1.30; Ga 0.10 -1.51 -2.13; O 0.48 2.60 0.90; O 1.26 -2.35 -0.89; Ga 2.54 -1.24 -0.01; O -0.95 -0.08 -2.71; O -0.67 -2.21 1.72; O -1.42 -2.22 -1.24; O 1.78 0.55 2.26; O 2.87 0.62 -0.37; O -0.81 0.42 2.81; O -2.83 -0.23 0.99; Ga 0.26 2.93 -0.89; O 1.16 1.88 -2.16; Ga -1.99 -1.08 2.46", "H's_wavenumbers_cm⁻¹": [1968, 651, 556], "formation_energy_eV": {"r²SCAN": 3.43, "HSE06": 3.52, "DD-PBE0": 4.06, "HISS": 4.19, "HSE06, relaxed": 3.56}, "of_which_the_images'_correction_in_r²SCAN_eV": 0.11, "to_add_for_a_free_energy_eV": {"for its O, against 0.2 bar of O₂": {"100 °C": -0.4}, "for its H, against 0.05 bar of H₂": {"100 °C": 0.31}, "note": "Those two gases can't be in equilibrium together. In H₂, water sets a far lower potential for O, which wasn't calculated."}}, {"charge": "0", "starting_structures": "11, of which 6 gave electrons to the conduction band", "hydrogen_is": "H on metal", "hydrogen": [{"nearest_O_Å": 2.734, "its_metals": "Ga at 1.54 Å (3 O)", "Bader_charge_e": -0.4}], "trapped_electrons": {"of_the_highest_filled_level": "Ga with 3 O has 35% (and gains 0.52 e)"}, "from_the_chosen_site_Å": 0.9, "film's_change": {"furthest_move": "Ga by 1.77 Å", "move_over_0.5_Å": "3 Ga and 1 O", "bonds_broken": "3 Ga–O", "bonds_made": "6 Ga–O"}, "trapped_electrons'_Kohn–Sham_level_eV": {"r²SCAN": -0.04, "HSE06": -0.48, "DD-PBE0": -1.47, "HISS": -1.01, "HSE06, relaxed": -0.65}, "formation_energy_eV": {"r²SCAN": 4.45, "HSE06": 4.45, "DD-PBE0": 4.56, "HISS": 4.98, "HSE06, relaxed": 4.44}}, {"charge": "−1", "starting_structures": "103, of which 35 gave electrons to the conduction band, 5 trapped their charge elsewhere in the film and 5 went to another place or bonding", "hydrogen_is": "H on metal", "hydrogen": [{"nearest_O_Å": 2.654, "its_metals": "Ga at 1.54 Å (3 O)", "Bader_charge_e": -0.39}], "trapped_electrons": {"of_the_highest_filled_level": "Ga with 3 O has 38% (and gains 1.01 e), In with 6 O has 7% (and gains 0.16 e)", "closest_of_those_metals": "Ga–In at 3.03 Å, against 3.17 in the perfect film"}, "from_the_chosen_site_Å": 1.0, "film's_change": {"furthest_move": "O by 1.90 Å", "move_over_0.5_Å": "2 O and 3 Ga", "bonds_broken": "1 Ga–O", "bonds_made": "4 Ga–O"}, "atoms_within_3.5_Å_xyz": "H 0.00 0.00 0.00; Ga 0.38 0.67 1.33; Ga 0.27 -1.63 -2.05; O -2.50 -0.27 0.84; O -0.60 -0.09 -2.62; O 0.77 2.45 0.92; O -1.34 -2.22 -1.16; Ga 2.57 -1.32 0.09; O -0.70 0.25 2.81; O -0.49 -2.38 1.76; Ga -2.66 -0.97 -0.99; Ga 0.60 2.83 -0.86; O 1.92 0.43 2.33; O 1.24 -2.69 -0.82; O 1.60 1.77 -2.07; Ga -1.84 -1.24 2.43; O -1.19 2.88 -1.29", "H's_wavenumbers_cm⁻¹": [2000, 678, 572], "trapped_electrons'_Kohn–Sham_level_eV": {"r²SCAN": -0.43, "HSE06": -0.99, "DD-PBE0": -1.99, "HISS": -1.49, "HSE06, relaxed": -1.09}, "formation_energy_eV": {"r²SCAN": 4.69, "HSE06": 4.4, "DD-PBE0": 4.02, "HISS": 4.56, "HSE06, relaxed": 4.36}, "of_which_the_images'_correction_in_r²SCAN_eV": 0.07, "to_add_for_a_free_energy_eV": {"for its O, against 0.2 bar of O₂": {"100 °C": -0.4}, "for its H, against 0.05 bar of H₂": {"100 °C": 0.31}, "note": "Those two gases can't be in equilibrium together. In H₂, water sets a far lower potential for O, which wasn't calculated."}}], "level_(+1/−1)_from_the_conduction_edge_eV": {"r²SCAN": 0.63, "HSE06": 0.44, "DD-PBE0": -0.02, "HISS": 0.18, "HSE06, relaxed": 0.4}, "stable_charge_at_the_conduction_edge,_before_any_hop": {"r²SCAN": "+1", "HSE06": "+1", "DD-PBE0": "−1", "HISS": "+1", "HSE06, relaxed": "+1"}, "those_methods_agree_on_it": false, "notes": ["At charge +1, the film doesn't go back once the defect is undone, but in r²SCAN stays 0.07 eV over where it began.", "At charge 0, in r²SCAN and HSE06, the highest filled level lies over the conduction edge or within 0.6 eV of it, so in a larger cell the band may take its electrons.", "At charge −1, a start whose charge was trapped further off, and so doesn't count as this defect's, lay 0.8 eV lower in the search.", "At charge −1, a start in which the vacancy or its H went to another place or bonding lay 0.5 eV lower in the search."], "note_on_the_runs": "A run of rough relaxations has up to four, with the time of all and the steps of the longest.", "run_times": ["rough r²SCAN relaxations of a search, in our DFT code, 73 runs (180 atoms): 89 to 3,158 s each on 4 vCPUs (AMD EPYC, AMD EPYC 9755, Intel Xeon).", "relaxations with a learned potential, and not DFT, 2 runs (180 atoms): 5 to 8 s each on one shared H100.", "r²SCAN relaxation and single point, in our DFT code, 7 runs (180 atoms): 192 to 592 s each on 8 vCPUs (AMD EPYC, AMD EPYC 9755, Intel Xeon).", "single points in HSE06, DD-PBE0, HISS, with the search for lower states, in our DFT code, 5 runs (180 atoms): 42 to 79 s each on one H100.", "HSE06 relaxation and single point, in our DFT code, 5 runs (180 atoms): 23 to 42 s each on one H100.", "r²SCAN force constants by finite differences, in our DFT code, 3 runs (180 atoms): 222 to 749 s each on 8 vCPUs (AMD EPYC, AMD EPYC 9755, Intel Xeon).", "the molecule O₂ in each method, in our DFT code (2 atoms): 52 s on one H200.", "the molecule H₂ in each method, in our DFT code (2 atoms): 52 s on one H200.", "single points in r²SCAN, HSE06, DD-PBE0, HISS, with the search for lower states, in our DFT code (180 atoms): 137 s on one H100.", "single points in HSE06, with the search for lower states, in our DFT code (180 atoms): 44 s on one H100."]}